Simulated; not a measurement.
{"fragment": "C", "formula": "C", "covered_by": "acac*, 4 in the cell, or 2.3 a nm²", "abbreviations": {"acac": "acetylacetonate, C5H7O2"}, "face": "Mo(110)", "about": "Part of a network of reactions for the thermal atomic layer deposition of Mo on itself. The slab was cut from the crystal at rev-vdW-DF2's lattice (a = 3.149 Å), and is 6.7 Å thick, with its lowest 50% of atoms held. In rev-vdW-DF2's tests of this slab with Cl, CO and an adatom, a finer k-mesh than the energies' moved an energy of adsorption by up to 0.03 eV (1.5%), a wider cell (where the site was the same) by 0.02 eV (0.8%), and more held layers by 0.02 eV (0.9%), where the percentages are of those energies' mean size. ", "method": "Plane-wave PAW DFT in our DFT code. rev-vdW-DF2 made the structures and vibrations, from starts that learned potentials proposed, and r²SCAN+rVV10, optB88-vdW and RPBE are single points on those structures. optB88-vdW is close kin to rev-vdW-DF2, so their agreement shows little. RPBE has no dispersion, so it binds large fragments too weakly, to the slab and to each other. A star marks what is adsorbed. Energies are electronic, with no zero-point energy unless they say so. PET-MAD ran with D3 dispersion. The slab is Mo100, with its lowest 50 atoms held, in a cell of 1.75 nm² by 25 Å, with a dipole correction. Its k-mesh is 2×2 shifted for structures and 3×3 for energies, which are extrapolated from a Gaussian smearing of 0.2 eV. Each energy had a search for lower electronic states. rev-vdW-DF2's also tested for a magnet, and the other methods have spin only where it found one. In a bond or a structure the slab's atoms are marked (s) and the layer's (l), and z is from the slab's highest atom under the layer alone. Atoms count as bonded within 1.22 times the sum of their covalent radii plus 0.1 Å, and hollows of different stacking aren't told apart. Wavenumbers are with the slab held still, so by the reduced mass the stretch of a bond to one of its atoms is too low, by up to about half where that atom is much the lighter. The layer is held still too, so the stretch of a heavy atom's bond to one of its light atoms can be several times too low. The layer's copies are spectators, and whatever the equation names is added to them. Every structure has that same count, which stay whole on the slab but are arranged anew, and its energy is taken against the layer alone, as its own search arranged it, which needn't be the lowest way. What is added can squeeze the spectators into the rest of a small cell, which can cost more than on a wide face at this coverage. Only a metal atom that is added, bare or in a complex, may bond to spectators, and not if one of its ligands is their like. Any other bond to one counts as another species, and so as another step. Whether such a layer would form, or last at a process's temperature, isn't tested here.", "the_layer_alone_in_rev-vdW-DF2": {"copies_by_their_bonds": {"C to 1 Mo (×2); C to 2 Mo; O to 2 Mo (×2)": 3, "C to 2 Mo (×3); O to 2 Mo; O to 3 Mo": 1}}, "known_errors": ["Against 9 binding energies of H, O and small molecules on Ru, Rh and Ir, derived from measurements, the mean absolute error was 0.33 eV (29% of the mean size) in rev-vdW-DF2, 0.49 (43%) in r²SCAN+rVV10, 0.33 (29%) in optB88-vdW and 0.29 (25%) in RPBE. In rev-vdW-DF2, all of them were too strong. RPBE's error is mostly that of NH₃ and two alkanes, which it binds too weakly or not at all. In rev-vdW-DF2, 7 differences between them of over 0.2 eV (0.61 on average) were 25% off, and 100% had the right sign. So rev-vdW-DF2 missed our pass mark (0.2 eV and 25%, with differences under 50% off and 85% right in sign). Trends between faces are barely tested. No measured case had a halogen, a precursor or a large ligand, or was on Mo or a compound.", "That check is of clean faces. Among spectators only two values were checked, water's binding among O on Ru and CO's barrier to burning among O on Rh (with 0.44 of a layer, against the measured 0.5), and the mean absolute error was 0.18 eV (20% of the mean size) in rev-vdW-DF2, 0.33 (37%) in r²SCAN+rVV10, 0.18 (21%) in optB88-vdW and 0.27 (30%) in RPBE. These are too few for a pass.", "A lower arrangement may exist. A fragment that is no step's reactant has seldom had such a start.", "Of 161 random states and tops on covered faces, a search twice as long from another seed found one lower by over 0.1 eV for 29 (18%), by 1.12 eV at most, and only a higher one for 25. It found one for 1 of the 2 that had none.", "In 14 random cases with no spin in the narrower cells, VASP's r²SCAN+rVV10 gave the saddles' heights over their two ends within 0.008 eV of this program's on average (1.0% of their mean size), and 0.04 eV at worst."], "search": "The learned potential PET-MAD relaxed 69 starts, and then 32 changes to the lowest. Some were set aside, as a spectator broke up (7 starts); it bonded to a spectator (2 starts). Another learned potential relaxed the lowest again. DFT relaxed 4 of the proposed structures.", "reaction": "CH4(g) → C* + 2 H2(g)", "its_energy_eV": {"covered": {"rev-vdW-DF2": 0.72, "r²SCAN+rVV10": 0.75, "optB88-vdW": 0.79, "RPBE": 1.18, "range": "0.46 eV, 53% of their mean size (0.07 eV without RPBE)", "signs": "agree"}, "clean": {"rev-vdW-DF2": 0.87, "r²SCAN+rVV10": 0.94, "optB88-vdW": 0.92, "RPBE": 1.28}}, "rise_from_the_clean_face_eV": {"rev-vdW-DF2": -0.15, "r²SCAN+rVV10": -0.19, "optB88-vdW": -0.13, "RPBE": -0.1, "range": "0.09 eV, 63% of their mean size (0.06 eV without RPBE)", "signs": "agree"}, "in_rev-vdW-DF2": {"bonded": "C to 5 Mo", "bonded_on_the_clean_face": "C to 5 Mo", "bonds_to_the_slab_Å": {"C1–Mo(s)": [1.98, 1.98, 2.11, 2.15, 2.38]}, "bader_charge_e": -1.37, "work_function_eV": {"the_layer_alone": 3.74, "with_it": 3.67}, "wavenumbers_cm-1": "290 560 805", "to_the_nearest_spectators_Å": ["C1–O(l) 3.40", "C1–C(l) 3.54", "C1–H(l) 3.75"], "structure_Å": "C1 0.00 0.00 0.13; Mo(s) -0.02 -0.01 -2.24; Mo(s) -1.76 1.20 -0.18; Mo(s) -1.15 -1.61 0.00; Mo(s) 1.15 1.60 0.05; Mo(s) 1.68 -1.26 -0.13; O(l) 2.49 1.73 1.68; C(l) -2.21 -2.12 1.92; H(l) -2.42 1.52 2.56"}, "notes": ["Some of the clean face's values are from a cell of another width."], "run_times": ["a search for a fragment's layers with the learned potential PET-MAD (212 atoms): 4,289 s on 16 vCPUs (AMD EPYC).", "anneals by molecular dynamics, and relaxations with a learned potential, and not DFT (156 atoms): 136 s on one shared H100.", "relaxations with a learned potential, and not DFT, 2 runs (156 to 157 atoms): 2 to 3 s each on one shared H100.", "rev-vdW-DF2 relaxation of a slab in our DFT code, 9 runs (156 to 157 atoms): 355 to 1,651 s each on 16 vCPUs (AMD EPYC, Intel Xeon).", "a run of our DFT code that needed more memory, 3 runs (156 to 157 atoms): 304 to 345 s each on 16 vCPUs (AMD EPYC).", "rev-vdW-DF2 single point on a slab in our DFT code, with a search for lower electronic states, 3 runs (156 to 157 atoms): 387 to 485 s each on 32 vCPUs (AMD EPYC, Intel Xeon).", "a search for a fragment's poses with the learned potential PET-MAD (101 atoms): 84 s on 16 vCPUs (AMD EPYC).", "a search for a fragment's poses among spectators with the learned potential PET-MAD (157 atoms): 846 s on 16 vCPUs (AMD EPYC).", "r²SCAN+rVV10 single point on a slab in our DFT code, with a search for lower electronic states, 2 runs (156 to 157 atoms): 420 to 1,081 s each on 16 vCPUs (AMD EPYC, Intel Xeon).", "optB88-vdW single point on a slab in our DFT code, with a search for lower electronic states, 2 runs (156 to 157 atoms): 179 to 183 s each on 16 vCPUs (AMD EPYC).", "RPBE single point on a slab in our DFT code, with a search for lower electronic states, 2 runs (156 to 157 atoms): 139 to 149 s each on 16 vCPUs (AMD EPYC, Intel Xeon).", "rev-vdW-DF2 single point on a slab in our DFT code, with a search for lower electronic states (156 atoms): 78 s on 16 vCPUs (AMD EPYC).", "rev-vdW-DF2 force constants of an adsorbate by finite differences in our DFT code (157 atoms): 300 s on 16 vCPUs (AMD EPYC)."]}